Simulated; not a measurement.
{"formula": "LaPdBi", "space_group": "F-43m", "property": "lattice thermal conductivity", "of": {"temperature_K": 300}, "method": {"name": "the phonons' Boltzmann equation with three-phonon, four-phonon and isotope scattering, and wave-like tunnelling between branches, on forces from r²SCAN+rVV10", "program": "The DFT code, phono3py 4.13 and FourPhonon 1.3, with our own scripts for the force constants", "known_error": "In our test of r²SCAN near 300 K on 44 crystals that are bonded in three dimensions, it lay typically 13% above single crystals' measured values and 50% above polycrystals', and one in ten was off by a factor of 2."}, "notes": ["The crystal is taken as perfectly ordered, and any mixing of its elements on one kind of site, as in a solid solution, would usually lower the conductivity, and greatly if their masses differ widely.", "The conductivity is a mean over directions, for the perfect lattice as it is at 0 K, whether or not that survives to this temperature.", "The force constants were fitted to the forces in 78 randomly displaced supercells, with Born charges found by perturbation theory with r²SCAN.", "The strongest bonds set the cubic forces' share, which says little of a loosely held atom.", "The carriers' medians are weighted by the heat that each mode carries, and that of the free path needn't be the product of the other two. These medians follow whichever modes still carry the heat, so more scattering can raise them.", "Branches are counted from the lowest at each wavevector.", "The phonons' mesh has 4,913 wavevectors, and a listed mode's share of the heat is that of all its equivalent wavevectors together. The modes nearest Γ also stand for the longer waves that the mesh misses, so their shares, and those of the lowest frequencies, depend on the mesh.", "Tunnelling between branches is in the conductivity, and is left out of the shares of the heat and of the medians.", "The grains' walls are taken to scatter every phonon.", "Wavevectors q are in the reciprocal axes of the conventional cell.", "The vibrations are calculated without spin–orbit coupling, which can shift them with such heavy atoms.", "The remaining notes are on the crystal's structure and ground state.", "The ground state's two gaps alone don't show whether spin–orbit coupling has inverted the bands.", "Without spin–orbit coupling, the gap in r²SCAN+rVV10 of a compound of Pb, Bi or Po can be far wider than the real one, as it is in PbTe and Bi₂Te₃.", "With spin–orbit coupling a gap in r²SCAN+rVV10 is usually too narrow, unless the bands are inverted, so it needn't be nearer the real one than the gap without."], "values": {"conductivity_W_per_m_K": 3.1, "isotopically_pure_conductivity_W_per_m_K": 3.1, "conductivity_in_100_nm_grains_W_per_m_K": 2.3, "frequency_below_which_heat_is_carried_in_100_nm_grains_cm-1": {"50%": 58, "90%": 92}, "percent_of_heat_by_the_lowest_three_branches_in_100_nm_grains": 80, "lattice_thermal_diffusivity_mm2_per_s": 2.1, "isochoric_heat_capacity_MJ_per_m3_K": 1.49, "heat_carriers": {"median_free_path_nm": 19, "median_speed_km_per_s": 1.8, "median_lifetime_ps": 9.7, "percent_of_heat_capacity_that_carries_half_the_heat": 2.6}, "frequency_below_which_heat_is_carried_cm-1": {"50%": 50, "90%": 88}, "percent_of_heat_by_frequency_cm-1": {"0 to 20": 14, "20 to 30": 14, "30 to 40": 10, "40 to 50": 12, "50 to 60": 13, "60 to 70": 11, "70 to 80": 10, "80 to 90": 7, "90 to 100": 4, "over 100": 5}, "percent_of_heat_by_branch": {"1": 21, "2": 27, "3": 36, "4": 4, "5": 6, "6": 3, "7 to 9": 3}, "modes_that_carry_the_most_heat": [{"branch": 3, "at": "q = (2/17, 0, 0)", "equivalent_wavevectors": 6, "frequency_cm-1": 22, "speed_km_per_s": 3.8, "lifetime_ps": 96, "percent_of_heat": 4.7}, {"branch": 3, "at": "q = (1/17, 1/17, 1/17)", "equivalent_wavevectors": 8, "frequency_cm-1": 18, "speed_km_per_s": 3.6, "lifetime_ps": 64, "percent_of_heat": 4.0}, {"branch": 3, "at": "q = (3/17, 1/17, 1/17)", "equivalent_wavevectors": 24, "frequency_cm-1": 35, "speed_km_per_s": 3.6, "lifetime_ps": 24, "percent_of_heat": 3.1}, {"branch": 1, "at": "q = (1/17, 1/17, 1/17)", "equivalent_wavevectors": 8, "frequency_cm-1": 10, "speed_km_per_s": 2.1, "lifetime_ps": 100, "percent_of_heat": 2.1}, {"branch": 2, "at": "q = (1/17, 1/17, 1/17)", "equivalent_wavevectors": 8, "frequency_cm-1": 10, "speed_km_per_s": 2.1, "lifetime_ps": 100, "percent_of_heat": 2.1}, {"branch": 3, "at": "q = (2/17, 2/17, 0)", "equivalent_wavevectors": 12, "frequency_cm-1": 29, "speed_km_per_s": 3.5, "lifetime_ps": 28, "percent_of_heat": 1.9}, {"branch": 2, "at": "q = (2/17, 2/17, 0)", "equivalent_wavevectors": 12, "frequency_cm-1": 18, "speed_km_per_s": 2.1, "lifetime_ps": 59, "percent_of_heat": 1.5}, {"branch": 2, "at": "q = (3/17, 3/17, 1/17)", "equivalent_wavevectors": 24, "frequency_cm-1": 27, "speed_km_per_s": 2.0, "lifetime_ps": 39, "percent_of_heat": 1.5}], "heat_capacity_weighted_anharmonic_linewidth_percent_of_frequency": 1.2, "cubic_forces_at_classical_thermal_displacements_percent_of_harmonic": 17, "four_phonon_percent_of_heat_carrying_phonons_scattering": 15, "tunnelling_percent_of_conductivity": 2}, "structure": {"cell": {"a": 6.888}, "sites": [["La", "4a", 0, 0, 0], ["Pd", "4c", 0.25, 0.25, 0.25], ["Bi", "4b", 0.5, 0.5, 0.5]], "relaxed_in": "r²SCAN+rVV10", "starting_structure": "a calculated one from the Materials Project"}, "ground_state": {"method": "r²SCAN+rVV10", "program": "dft", "energy_above_hull_meV_per_atom": 0, "magnetic_order": "none"}, "notes_on_the_results": {"notes": ["The conductivity would be 22% higher without four-phonon scattering, and 2% higher in the relaxation-time approximation.", "Our own correction for the longest sound waves, which phono3py's mesh samples poorly, gives 7% of the conductivity.", "By the fitted force constants, the lowest optical mode at Γ is 103 cm⁻¹, with 65% of its kinetic energy on Pd and 35% on Bi; and the lowest mode of the waves that double the cell, at L, is 62 cm⁻¹, moving the atoms mostly across the wavevector, with 53% of its kinetic energy on Pd, 29% on Bi and 18% on La. A mode can be low because its atoms are heavy, so these shares needn't show which atom is held most loosely.", "A separate calculation of its harmonic spectrum, by frozen waves, found no imaginary mode at its own wavevectors."]}, "run_times": {"this_property": ["Drawing of randomly displaced supercells: 1 s on 4 vCPUs (Intel Xeon).", "r²SCAN+rVV10 single point, 82 runs: from 12 s (27 atoms, 18 k-points) to 81 s (30 atoms, 4×4×4 k-mesh) on 16 vCPUs, summing to 39 min.", "r²SCAN DFPT permittivity and Born charges with their ground state (3 atoms, 8×8×8 k-mesh, 12×12×12 k-mesh for the density and further k-points of its own for the field's response): 72 s on 4 vCPUs (AMD EPYC).", "phono3py and FourPhonon, phonon Boltzmann transport with three-phonon scattering and randomly sampled four-phonon processes, after a fit of force constants to given forces (3 atoms, 4,913 three-phonon q-points): 94 s on 16 vCPUs (AMD EPYC).", "Together these used 11 vCPU-hours."]}}